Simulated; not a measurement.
{"formula": "Fr3Pt2O4", "space_group": "Cmcm", "property": "refractive index and optical absorption", "method": {"name": "r²SCAN by independent particles, moved to HSE06's gap, without excitons, local fields, phonons or spin–orbit coupling", "program": "dft", "known_error": "We have no test on magnets, and in our tests on 54 other crystals with direct gaps over 1.2 eV, it missed the refractive index measured below the gap by 3% on average."}, "notes": ["Spin–orbit coupling, which is left out, may change the gap and this spectrum.", "The onsets share the error of HSE06's gap. We have no test on such magnets, and in our tests on 44 magnetic insulators of 3d metals HSE06 missed the measured gap by 0.7 eV on average.", "The remaining notes are on the crystal's structure and ground state.", "Nearly all the compounds of Fr from which the hull is built are copies of like elements' compounds, so a missing competing phase is likelier than usual.", "The ground state's band edges weren't searched for again with spin–orbit coupling, so its gap with that may be too wide. The ground state's two gaps alone don't show whether spin–orbit coupling has inverted the bands.", "r²SCAN can choose the wrong magnetic order, or give one to a crystal that really has none."], "caution": "Some of these results are doubtful; see the notes after them.", "structure": {"cell": {"a": 6.53, "b": 10.669, "c": 11.993}, "sites": [["Fr", "4c", 0, 0.2904, 0.25], ["Fr", "8f", 0, 0.346, 0.5775], ["Pt", "4a", 0, 0, 0], ["Pt", "4c", 0, 0.9392, 0.25], ["O", "16h", 0.1925, 0.0622, 0.618]], "relaxed_in": "r²SCAN", "starting_structure": "a guess, made by putting other elements into another crystal's structure, with its cell estimated from like compounds, by learned potentials and a fit to DFT's volumes"}, "values": {"refractive_index_at_long_wavelengths": 2.8, "electronic_permittivity": 7.85, "refractive_index_at_589_nm": 1.46, "refractive_index_at_589_nm_by_polarisation": {"along a": 2.19, "along b": 1.93, "along c": 0.02}, "birefringence_at_long_wavelengths": 1.774, "birefringence_at_589_nm": 2.167, "abbe_number": null, "onset_of_direct_absorption_at_1_per_μm_eV": 1.05, "onset_above_band_gap_eV": 0.03, "onset_of_direct_absorption_at_10_per_μm_eV": 1.05, "direct_absorption_at_589_nm_per_μm": 1.0, "efficiency_of_an_ideal_solar_cell_0.5_μm_thick_by_direct_absorption_percent": 27.5}, "ground_state": {"method": "r²SCAN", "program": "dft", "energy_above_hull_meV_per_atom": 0, "magnetic_order": "antiferromagnetic"}, "notes_on_the_results": {"notes": ["Every transition is moved up by 0.78 eV, which makes the least direct gap 1.05 eV, as in HSE06. The band gap in HSE06 is 1.03 eV, and without phonons nothing is absorbed between the two.", "The transition across r²SCAN's least direct gap is weak: its Kane energy 2|p|²/m is 0.14 eV, as a mean over polarisations (0.00 along a, 0.00 along b and 0.41 along c). That is summed over the 2 transitions within about 0.03 eV of the lowest. No transition at that point up to 3.0 eV higher has a mean Kane energy of 1 eV. But absorption is strong just above that gap, so the transition across the least direct gap doesn't describe the edge.", "The polarisations' onsets lie close together: their spread, from where one reaches 1 per μm to where all do, is 0.01 eV.", "Up to 8 eV, the mean ε₂, smoothed by 0.1 eV, has peaks of 18 at 1.1 eV, 4.4 at 1.7 eV, 1.3 at 4.2 eV and 5.3 at 6.7 eV.", "Light of 589 nm lies above the direct gap, so the index there is the real part of a complex one, which we haven't tested and which can change fast with the wavelength. The mean index rises by 1.4681 from 656 to 486 nm, for an Abbe number of 0.3, which doesn't count, since the crystal absorbs at or near those wavelengths.", "Sunlight (AM1.5G) offers 46.8 mA/cm² above the band gap of 1.03 eV, of which a film 500 nm thick on a mirror, with no reflection at its front, absorbs 40.8. With only the radiative loss of a perfect absorber with that gap, a film's efficiency would be 27.5%. That is as uncertain as the absorption near the edge.", "The shift exceeds the gap that it corrects, so the strength of the absorption near the edge is uncertain. Where that absorption is strong, the index is uncertain too, even at long wavelengths. In a magnet one shift for all transitions is crude, and those within an ion's own shell, which colour many such crystals, are missing. Its magnetic order, with its orbitals, has less symmetry than the given structure, and so adds to any difference between polarisations. Domains, or warmth, would average that part out. If p, d or f levels of Pt form a band edge, spin–orbit coupling mixes them, which can brighten a weak or forbidden transition, though not one that parity forbids.", "The order of its spins splits polarisations that the given structure makes alike, so the spread of the onsets is unsure, and the birefringence may owe something to that order.", "HSE06 can hold up moments and open a false gap in a compound of a 4d or 5d metal that is really a metal, as many ruthenates and molybdates are.", "The remaining notes are on the crystal's structure and ground state.", "In its magnetic order, a distortion strains the crystal by up to 0.3% and shifts atoms by up to 0.03 Å, which is averaged out in the structure that is given.", "In r²SCAN, a gap as narrow as this crystal's is often half the real one, or less."]}, "run_times": {"this_property": ["HSE06 single point with band energies (36 atoms, 4 k-points, bands at 3 k-points, spin-polarised): 85 s on 32 vCPUs (Intel Xeon).", "r²SCAN single point with independent-particle optics (36 atoms, 128 k-points, 194 empty bands, k·p interpolation between the k-points, spin-polarised): 2.9 h on 32 vCPUs (Intel Xeon).", "r²SCAN single point with independent-particle optics (36 atoms, 128 k-points, 1 k-point for the optics, 84 empty bands, spin-polarised): 7.1 min on 16 vCPUs (Intel Xeon).", "Together these used 96 vCPU-hours."]}}